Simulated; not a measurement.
{"formula": "BaPdZn3", "space_group": "Pm-3m", "property": "electric field gradients and quadrupole couplings", "method": {"name": "r²SCAN", "program": "dft", "known_error": "In our tests on 74 crystals, 83 quadrupole couplings of various elements lay typically 10% from the measured ones, and within 25% four times in five, though small ones can be far off."}, "notes": ["The gradients are for atoms at rest. Vzz is the tensor's principal value of largest size. A coupling is the size of eQVzz/h, for the isotope's tabulated quadrupole moment Q (Stone, IAEA, INDC(NDS)-0833, 2021)."], "structure": {"cell": {"a": 4.891}, "sites": [["Ba", "1a", 0, 0, 0], ["Pd", "1b", 0.5, 0.5, 0.5], ["Zn", "3c", 0, 0.5, 0.5]], "relaxed_in": "r²SCAN", "starting_structure": "a calculated one from the Alexandria database"}, "values": {"sites": {"Ba": {"Vzz_1e21_V_per_m2": 0.0}, "Pd": {"Vzz_1e21_V_per_m2": 0.0}, "Zn": {"Vzz_1e21_V_per_m2": -12.7, "asymmetry": 0.0, "Vzz_axis": "along ⟨100⟩ (towards a neighbouring Pd)", "isotope": "67Zn", "quadrupole_coupling_size_MHz": 37.5, "highest_NQR_line_MHz": 11.3}}}, "ground_state": {"method": "r²SCAN", "program": "dft", "energy_above_hull_meV_per_atom": 74, "magnetic_order": "none"}, "notes_on_the_results": {"notes": ["Among the atoms of Zn, Vzz lies along 3 different directions."]}, "run_times": {"this_property": ["r²SCAN single point with electric field gradients, 2 runs (5 atoms): 10 s (1,458 k-points) and 21 s (3,456 k-points) on 4 vCPUs (Intel Xeon)."]}}